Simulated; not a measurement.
{"formula": "Rb2LiBO3", "space_group": "C2", "property": "relaxed structure and formation energy", "method": {"name": "r²SCAN", "program": "dft", "known_error": "On oxides and halides in our tests, it missed measured formation enthalpies by 0.07 eV per atom and volumes by 1% on average. Its competing phases and elements may have used any of our builds. Put on one zero, their energies agreed within 0.13 meV per atom in nine of ten, but about one magnetic run in fifty ended in another state."}, "notes": ["A learned potential took the relaxation's first steps, and DFT finished it. No distortion of lower symmetry was looked for, except any that an order of spins or orbitals brings, so the crystal may be unstable against one.", "The hull is built from a list of measured and predicted phases of these elements, in the same method. Most of those were relaxed by a learned potential and then loosely by DFT, which in a few left the potential's cell as it was.", "A label such as Rb1 counts that element's sites, in the structure's order.", "The formation energy is relative to bcc Rb, bcc Li, α-rhombohedral B and O₂ molecules.", "Our list of phases has no other structure of this formula, so none was compared.", "The gap in r²SCAN is typically 20 to 30% too narrow, by our tests."], "structure": {"cell": {"a": 9.03, "b": 6.162, "c": 7.759, "beta": 102.47}, "sites": [["Rb", "2a", 0, 0, 0], ["Rb", "2b", 0, 0.1717, 0.5], ["Rb", "4c", 0.1742, 0.6702, 0.6815], ["Li", "4c", 0.1343, 0.4153, 0.9705], ["B", "4c", 0.1511, 0.6391, 0.2132], ["O", "4c", 0.0662, 0.4462, 0.1962], ["O", "4c", 0.1401, 0.7938, 0.3369], ["O", "4c", 0.2421, 0.6722, 0.0903]], "relaxed_in": "r²SCAN", "before_relaxation": {"source": "a calculated one from the Open Quantum Materials Database", "space_group": "C2", "cell": {"a": 9.007, "b": 6.183, "c": 7.612, "beta": 103.2}, "sites": [["Rb", "2a", 0, 0, 0], ["Rb", "2b", 0, 0.1678, 0.5], ["Rb", "4c", 0.1749, 0.6669, 0.6798], ["Li", "4c", 0.1348, 0.4098, 0.9686], ["B", "4c", 0.15, 0.6382, 0.2159], ["O", "4c", 0.0673, 0.4428, 0.2035], ["O", "4c", 0.1354, 0.7997, 0.3356], ["O", "4c", 0.2435, 0.6669, 0.0922]]}}, "values": {"formation_energy_eV_per_atom": -2.187, "energy_above_hull_meV_per_atom": 0, "cohesive_energy_eV_per_atom": 4.73, "band_gap_eV": 4.24, "gap_is_direct": true, "least_direct_gap_eV": 4.24, "density_g_per_cm3": 3.73, "volume_Å3_per_atom": 15.06, "magnetic_order": "none", "dimensions_of_bonding": 3, "is_polar": true, "nearest_neighbours_Å": {"B–O": 1.37, "Li–O": 1.98, "Rb–O": 2.73}, "neighbours": {"Rb1": "8 O at 2.78 to 3.14 Å and 2 Li at 2.86 Å [2 more O at 3.73 Å]", "Rb2": "8 O at 3.05 to 3.51 Å and 6 Rb (2 at 3.53, 2 at 3.60 and 2 at 3.61 Å)", "Rb3": "6 O at 2.73 to 3.10 Å and 1 Li at 2.82 Å [2 more O at 3.54 to 3.56 Å]", "Li": "4 O (2 at 1.98 and 2 at 1.99 Å) [LiO₄, with angles of 74 to 125°]", "B": "3 O (1 at 1.37 and 2 at 1.40 Å)", "O1": "1 B at 1.40 Å, 2 Li at 1.99 Å and 4 Rb at 2.89 to 3.14 Å", "O2": "1 B at 1.37 Å and 6 Rb at 2.73 to 3.31 Å", "O3": "1 B at 1.40 Å, 2 Li at 1.98 Å and 6 Rb (3 at 2.78 to 3.10 and 3 at 3.51 to 3.56 Å)"}, "shortest_distances_of_other_pairs_Å": {"Li–Li": 2.56, "Rb–B": 2.93}, "lowest_mixture_of_other_formulas": [{"formula": "Rb3BO3", "space_group": "P2_1/c", "share_of_atoms": 0.5, "formation_energy_eV_per_atom": -2.045, "structure_is_by_analogy": true}, {"formula": "RbLi2BO3", "space_group": "Pnma", "share_of_atoms": 0.5, "formation_energy_eV_per_atom": -2.322, "structure_is_by_analogy": true}], "energy_above_that_mixture_meV_per_atom": -4}, "notes_on_the_results": {"notes": ["Through its 4 O, Li shares edges with 1 Li and 1 B, and corners with 2 Li (Li–O–Li 137°) and 2 B. Through its 3 O, B shares an edge with 1 Li, and corners with 2 Li. That count leaves out Rb.", "No moments survive from a start with parallel spins.", "The band gap is direct, at Γ."]}, "run_times": {"relaxation_and_ground_state": ["The learned potential PET-MAD, first guess at the structure, which DFT may not use (14 atoms): 18 s on 4 vCPUs (AMD EPYC).", "r²SCAN single point, 2 runs (14 atoms): 17 s (48 k-points, spin-polarised) and 23 s (192 k-points) on 4 vCPUs (Intel Xeon).", "r²SCAN relaxation (14 atoms, 48 k-points, 6 steps): 6 s on 16 vCPUs (AMD EPYC).", "r²SCAN single point with band energies (14 atoms, 48 k-points, bands at 86 k-points): 8 s on 16 vCPUs (AMD EPYC).", "r²SCAN single point with band energies (14 atoms, 48 k-points, bands at 15 k-points): 13 s on 4 vCPUs (Intel Xeon).", "Together these used 8.5 vCPU-minutes."]}}